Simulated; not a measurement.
{"formula": "Y2CoNi3Ga4", "space_group": "P-4m2", "property": "magnetic ground state among collinear orders", "method": {"name": "r²SCAN", "program": "dft", "known_error": "On metals of V to Ni other than oxides and halides in our tests, it told rightly whether a magnet has a net moment or is an antiferromagnet in 82 of 96, made strong magnets' net moments 14% too large on average, and gave moments to 13 of 22 that have no magnetic order. Its competing phases and elements may have used any of our builds. Put on one zero, their energies agreed within 0.13 meV per atom in nine of ten, but about one magnetic run in fifty ended in another state."}, "notes": ["The moments are spins alone, and a site's is that within a sphere whose radius is about 0.4 of its atom's shortest bond.", "r²SCAN puts the magnetic metals Cr, Fe and Co too low in energy beside many of their compounds, so one that has been made can seem unstable, most of all where that element is among its competing phases.", "Plain r²SCAN's moments in the antiferromagnetic metals that we tested were about right where the measured ones are large, but 1 to 2 μB too high where those are about 2 μB or less. Plain r²SCAN also gives moments, small or large, to many metals that have no magnetic order."], "caution": "Some of these results are doubtful; see the notes after them.", "values": {"magnetic_order": "antiferromagnetic", "kind_of_order_is_decided_in_this_method": true, "net_moment_μB_per_formula_unit": 0.0, "site_moments_μB": {"Co": [1.27, -1.27]}, "list_of_orders": [{"order": "the ground state's order (spins opposed in all of the Co–Co pairs at 4.13 Å and half at 9.42 Å)", "energy_meV_per_magnetic_atom": -30}, {"order": "spins opposed in all of the Co–Co pairs at 4.13 Å and none at 9.42 Å", "energy_meV_per_magnetic_atom": -28}, {"order": "spins opposed in all of the Co–Co pairs at 4.13 Å and all at 9.42 Å", "energy_meV_per_magnetic_atom": -25}, {"order": "spins opposed in none of the Co–Co pairs at 4.13 Å and all at 9.42 Å", "energy_meV_per_magnetic_atom": -0.7}, {"order": "parallel spins", "energy_meV_per_magnetic_atom": 0}]}, "structure": {"cell": {"a": 4.114, "c": 9.483}, "sites": [["Y", "2g", 0, 0.5, 0.242], ["Co", "1a", 0, 0, 0], ["Ni", "1b", 0.5, 0.5, 0], ["Ni", "2g", 0, 0.5, 0.629], ["Ga", "1c", 0.5, 0.5, 0.5], ["Ga", "1d", 0, 0, 0.5], ["Ga", "2g", 0, 0.5, 0.8755]], "relaxed_in": "r²SCAN", "starting_structure": "a calculated one from the Alexandria database"}, "ground_state": {"method": "r²SCAN", "program": "dft", "energy_above_hull_meV_per_atom": 44}, "notes_on_the_results": {"notes": ["By their coarse meshes of k-points, the list's energies can be several meV off.", "Spins are opposed in all of the Co–Co pairs at 4.11 Å and in none at 5.82 Å.", "This is the lowest state found from eight collinear starts. The list's distances and energies, per Co, are from rougher runs with fewer k-points, on the structure relaxed from parallel spins. With the two compared states relaxed and with the full k-points, this state lies 28 meV per Co below parallel spins. The list leaves out further states, from +44 up."]}}